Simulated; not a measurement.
{"formula": "Sc2V2O7", "space_group": "Fd-3m", "property": "relaxed structure and formation energy", "method": {"name": "r²SCAN+U (U = 1 eV on V)", "program": "dft", "known_error": "On oxides and halides with a U in our tests, it missed measured formation enthalpies by 0.03 eV per atom and volumes by 1% on average. Its competing phases and elements may have used any of our builds. Put on one zero, their energies agreed within 0.13 meV per atom in nine of ten, but about one magnetic run in fifty ended in another state."}, "notes": ["The hull is built from a list of measured and predicted phases of these elements, in the same method. Most of those were relaxed by a learned potential and then loosely by DFT, which in a few left the potential's cell as it was.", "The energies of the metals with a U, and of O₂, F₂ and Cl₂, each have a shift that is fitted to measured formation enthalpies.", "A label such as O1 counts that element's sites, in the structure's order.", "The formation energy is relative to hcp Sc (ferromagnetic in r²SCAN, unlike the real metal; the moments lower that metal by about 40 meV per Sc atom), V's fitted energy and O₂'s fitted energy.", "The relaxed crystal is itself among the listed phases, one from the Materials Project.", "In our tests on six oxides and oxyhalides of Ti or V with one d electron, the gap in r²SCAN with a U was 0.1 to 0.7 eV too narrow in three, but about 0.8 too wide in the three whose measured gaps are only 0.1 to 0.2 eV.", "r²SCAN+U can choose the wrong magnetic order, or give one to a crystal that really has none.", "A U can give moments to a compound with one d electron that really has none, as it does the metal SrVO₃, and VO₂, whose ions really pair."], "caution": "Some of these results are doubtful; see the notes after them.", "structure": {"origin_choice": 2, "cell": {"a": 9.694}, "sites": [["Sc", "16c", 0, 0, 0], ["V", "16d", 0.5, 0.5, 0.5], ["O", "8a", 0.125, 0.125, 0.125], ["O", "48f", 0.4128, 0.125, 0.125]], "relaxed_in": "r²SCAN+U (U = 1 eV on V)", "before_relaxation": {"source": "a calculated one from the Alexandria database", "space_group": "Fd-3m", "origin_choice": 2, "cell": {"a": 9.818}, "sites": [["Sc", "16c", 0, 0, 0], ["V", "16d", 0.5, 0.5, 0.5], ["O", "8a", 0.125, 0.125, 0.125], ["O", "48f", 0.4117, 0.125, 0.125]]}}, "values": {"formation_energy_eV_per_atom": -3.091, "energy_above_hull_meV_per_atom": 56, "band_gap_eV": 0.62, "gap_is_direct": false, "least_direct_gap_eV": 1.08, "density_g_per_cm3": 4.43, "volume_Å3_per_atom": 10.35, "magnetic_order": "ferromagnetic", "kind_of_order_is_decided_in_this_method": true, "net_moment_μB_per_formula_unit": 2.0, "dimensions_of_bonding": 3, "is_polar": false, "nearest_neighbours_Å": {"V–O": 1.91, "Sc–O": 2.1}, "neighbours": {"Sc": "8 O (2 at 2.10 and 6 at 2.33 Å) [distorted ScO₈ cube]", "V": "6 O at 1.91 Å [VO₆ octahedron, angles 81 to 99°]", "O1": "4 Sc at 2.10 Å", "O2": "2 V at 1.91 Å (127° apart) and 2 Sc at 2.33 Å"}, "shortest_distances_of_other_pairs_Å": {"Sc–Sc": 3.43, "Sc–V": 3.43, "V–V": 3.43}, "lowest_mixture_of_other_formulas": [{"formula": "ScVO4", "space_group": "I4_1/amd", "share_of_atoms": 0.436, "formation_energy_eV_per_atom": -3.066, "structure_is_from": "the Materials Project"}, {"formula": "V3O5", "space_group": "P-1", "share_of_atoms": 0.291, "formation_energy_eV_per_atom": -2.519, "structure_is_from": "the Materials Project"}, {"formula": "Sc2O3", "space_group": "Ia-3", "share_of_atoms": 0.273, "formation_energy_eV_per_atom": -3.946, "structure_is_from": "the Materials Project"}], "energy_above_that_mixture_meV_per_atom": 56}, "notes_on_the_results": {"notes": ["A learned potential took the relaxation's first steps, and DFT finished it. Its relaxation looked for no distortion of lower symmetry, except any that an order of spins or orbitals brings. A separate calculation of its harmonic phonons, in the same method, gave an imaginary mode. That may mean that the crystal would distort at 0 K, but in a metal or a magnet it can also be only an error of that calculation. These values are for the structure as given.", "Through its 8 O, Sc shares edges with 6 Sc and 6 V. Through its 6 O, V shares edges with 6 Sc, and corners with 6 V (V–O–V 127°).", "Another structure of this formula, one from the Materials Project in space group C2/m, lies 38 meV per atom below the crystal. That structure has a formation energy of −3.128 eV per atom and 12.7 Å³ per atom, and is listed with 11 atoms in its primitive cell. On its own mesh of k-points, that structure's gap is 0.6 eV in r²SCAN+U (a full calculation may find another magnetic order, and a gap that differs by about 1 eV).", "The gap depends on the magnetic order: on the k-points of the final runs in r²SCAN+U, an order with opposed spins at +5.1 meV per V has a gap about 0.4 eV wider than the given order's.", "Occupations of the d shells' natural orbitals, out of 1 for each spin, with U = 1 eV on V: V, majority 0.97, 0.37 × 2, 0.18 × 2 and minority 0.32 × 2, 0.15 × 2, 0.10.", "The electrons with a U may settle in several states, and this is the lowest that a search found in this cell.", "The band gap is indirect, from X to Γ. Both edges of the gap belong to the majority spin. The least direct gap within one spin lies at Γ."]}, "run_times": {"relaxation_and_ground_state": ["The learned potential PET-OMat, first guess at the structure, which DFT may not use (22 atoms): 10 s on 4 vCPUs (AMD EPYC).", "r²SCAN+U single point, 9 runs (22 atoms): from 6 s (5×5×5 k-mesh, light settings) to 15 s (6×6×6 k-mesh, spin-polarised) on 4 vCPUs (AMD EPYC), summing to 94 s.", "r²SCAN+U single point, 6 runs (spin-polarised): from 9 s (22 atoms, 5×5×5 k-mesh, light settings) to 35 s (44 atoms, 108 k-points) on 16 vCPUs (AMD EPYC), summing to 2.4 min.", "r²SCAN+U search for the lowest filling of the orbitals, 2 runs (22 atoms, 16 k-points, spin-polarised, light settings): 7 to 24 s each on 4 vCPUs (AMD EPYC).", "r²SCAN+U relaxation (22 atoms, 5×5×5 k-mesh, spin-polarised, 5 steps): 12 s on 16 vCPUs (AMD EPYC).", "r²SCAN+U single point with band energies, 2 runs (22 atoms, 6×6×6 k-mesh, spin-polarised): 8 s (bands at 5 k-points) and 11 s (bands at 29 k-points) on 16 vCPUs (AMD EPYC).", "Together these used 56 vCPU-minutes."]}}